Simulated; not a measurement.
{"formula": "SrPdZn2In", "space_group": "Imm2", "property": "electric field gradients and quadrupole couplings", "method": {"name": "r²SCAN", "program": "our DFT code", "known_error": "In our tests on 74 crystals, 83 quadrupole couplings of various elements lay typically 10% from the measured ones, and within 25% four times in five, though small ones can be far off."}, "notes": ["The gradients are for atoms at rest. Vzz is the tensor's principal value of largest size. A coupling is the size of eQVzz/h, for the isotope's tabulated quadrupole moment Q (Stone, IAEA, INDC(NDS)-0833, 2021). A site's number counts its element's sites in the structure's order.", "Spin–orbit coupling is left out, which can move the gradients at and beside In. In our tests it moved some heavy elements' by next to nothing, and Bi's in Bi₂Se₃ by over half.", "The gradient at Pd is what is left of large parts that cancel. In our repeats of gradients over 0.3 × 10²¹ V/m² that passed our other checks, our DFT code's and VASP's sizes differed by over a quarter at 3 of 36 sites of Pd and 12 of 55 of Pt."], "caution": "Some of these results are doubtful; see the notes after them.", "structure": {"cell": {"a": 4.382, "b": 4.394, "c": 11.333}, "sites": [["Sr", "2a", 0, 0, 0], ["Pd", "2a", 0, 0, 0.3875], ["Zn", "2a", 0, 0, 0.6104], ["Zn", "2b", 0, 0.5, 0.2568], ["In", "2b", 0, 0.5, 0.7514]], "relaxed_in": "r²SCAN", "starting_structure": "a calculated one from the Alexandria database"}, "values": {"sites": {"Sr": {"Vzz_1e21_V_per_m2": 4.01, "asymmetry": 0.19, "isotope": "87Sr", "quadrupole_coupling_size_MHz": 29.6, "highest_NQR_line_MHz": 4.92}, "Pd": {"Vzz_1e21_V_per_m2": -3.2, "asymmetry": 0.9, "isotope": "105Pd", "quadrupole_coupling_size_MHz": 51.0, "highest_NQR_line_MHz": 13.7}, "Zn1": {"Vzz_1e21_V_per_m2": 3.35, "asymmetry": 0.87, "isotope": "67Zn", "quadrupole_coupling_size_MHz": 9.88, "highest_NQR_line_MHz": 2.67}, "Zn2": {"Vzz_1e21_V_per_m2": -2.15, "asymmetry": 0.33, "isotope": "67Zn", "quadrupole_coupling_size_MHz": 6.35, "highest_NQR_line_MHz": 1.87}, "In": {"Vzz_1e21_V_per_m2": -6.01, "asymmetry": 0.61, "Vzz_axis": "along c", "isotope": "115In", "quadrupole_coupling_size_MHz": 112, "highest_NQR_line_MHz": 18.1}}}, "ground_state": {"method": "r²SCAN", "program": "our DFT code", "energy_above_hull_meV_per_atom": 88, "magnetic_order": "none"}, "notes_on_the_results": {"notes": ["By Löwdin's projections, In's p orbital along the axis of Vzz holds 0.95 electrons, and the two across it 0.91 each on average. These counts move charge from anions to cations, so they compare only between sites with like neighbours, and to about 0.03 electron. In our tests an imbalance of under 0.2 electron followed the gradient poorly.", "At Sr, Pd, Zn1 and Zn2, a coarser mesh of k-points may change the gradient by up to a quarter, or by 0.04 × 10²¹ V/m² where it is small.", "Where the asymmetry is near 1, Vzz's sign and axis say little."]}, "run_times": {"this_property": ["Our DFT code, r²SCAN single point with electric field gradients (5 atoms, 3,840 k-points): 25 s on 16 vCPUs (AMD EPYC).", "Our DFT code, r²SCAN single point with electric field gradients (5 atoms, 1,600 k-points): 47 s on 4 vCPUs (AMD EPYC).", "Our DFT code, r²SCAN single point (5 atoms, 864 k-points): 32 s on 4 vCPUs (AMD EPYC).", "Together these used 12 vCPU-minutes."]}}